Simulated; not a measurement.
{"formula": "LaYTe2", "space_group": "R-3m", "property": "electric field gradients and quadrupole couplings", "method": {"name": "r²SCAN+rVV10", "program": "dft", "known_error": "In our tests on 74 crystals, 83 quadrupole couplings of various elements lay typically 10% from the measured ones, and within 25% four times in five, though small ones can be far off."}, "notes": ["The gradients are for atoms at rest. Vzz is the tensor's principal value of largest size. A coupling is the size of eQVzz/h, for the isotope's tabulated quadrupole moment Q (Stone, IAEA, INDC(NDS)-0833, 2021).", "Spin–orbit coupling is left out, which can move the gradients at and beside Te. In our tests it moved some heavy elements' by next to nothing, and Bi's in Bi₂Se₃ by over half."], "caution": "Some of these results are doubtful; see the notes after them.", "structure": {"cell": {"a": 4.421, "c": 22.134}, "sites": [["La", "3a", 0, 0, 0], ["Y", "3b", 0, 0, 0.5], ["Te", "6c", 0, 0, 0.2443]], "relaxed_in": "r²SCAN+rVV10", "starting_structure": "a calculated one from the Alexandria database"}, "values": {"sites": {"La": {"Vzz_1e21_V_per_m2": -0.48, "asymmetry": 0.0, "Vzz_axis": "along c", "isotope": "139La", "quadrupole_coupling_size_MHz": 2.39, "highest_NQR_line_MHz": 0.513}, "Y": {"Vzz_1e21_V_per_m2": -0.16, "asymmetry": 0.0}, "Te": {"Vzz_1e21_V_per_m2": 0.08, "asymmetry": 0.0}}}, "ground_state": {"method": "r²SCAN+rVV10", "program": "dft", "energy_above_hull_meV_per_atom": 11, "magnetic_order": "none"}, "notes_on_the_results": {"notes": ["At Y and Te, a coarser mesh of k-points may change the gradient by up to a quarter, or by 0.04 × 10²¹ V/m² where it is small."]}, "run_times": {"this_property": ["r²SCAN+rVV10 single point with electric field gradients, 2 runs (4 atoms): 12 s (4,000 k-points) and 20 s (8,788 k-points) on 16 vCPUs (AMD EPYC)."]}}